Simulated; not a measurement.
{"material": "amorphous Zr₉₁Hf₉ oxide", "family": "optical oxide films and glasses", "design": {"base": "Zr", "second": "Hf", "second_percent": 9, "third": null, "third_percent": 0, "fourth": null, "fourth_percent": 0}, "nominal_atomic_percent": {"Hf": 3.0, "O": 66.67, "Zr": 30.33}, "method": "One cell of this glass, which learned potentials quenched from the melt and DFT then relaxed. One cell's values scatter about the glass's. Springs kept the hot anions from pairing. So fast a quench leaves more disorder than a real glass has, and the composition may really crystallise or unmix. VASP then calculated the cells in r²SCAN+rVV10 at one k-point, without spin. A cell counts as relaxed if no force is over 0.15 eV/Å. A learned potential proposes how the ions follow a strain or a field, and directions in which it slides are pinned. That can leave one cell's modulus a fifth too high. The moduli are Voigt's averages, an upper bound. Neighbours are counted within 1.32 times the cation's usual distance to its three nearest anions, and their means are over the cations. The mean bond length averages each kind of bond's median. The formation energy is from the elements' crystals and molecules, whose runs had their own cutoff and k-meshes, with no correction. The electrons' responses are plain r²SCAN's. The spectrum is of independent electrons on a finer mesh, with the empty bands raised by HSE06's shift. Tauc's line is fitted where α is 30,000 to 200,000 per cm, and no gap is given where it ends well below the cells' lowest transitions. The index is at 633 nm, from ε∞ in a finite field, with that spectrum's dispersion.", "check_against_measurements": {"summary": "Against measurements on dense films and bulk glasses of oxides and oxynitrides, this method's mean error, and its root-mean-square error in a change, were: density 1% low and 5% (45 cases); Young's modulus 18% low and 21% (29 cases); index 1% high and 3% (34 cases); dielectric constant κ 3% low and 37% (76 cases); Tauc gap 13% low and 23% (31 cases, and 1 with no value). Over amorphous materials of all sorts, they were 1% high and 2% for 50 bond lengths, and 1% high and 13% for 53 coordination numbers. No formation energy or thermal conductivity was compared.", "properties": {"density": {"bar": "met", "least_change_taken_as_resolved": "12%"}, "Young's modulus": {"bar": "missed, with an error in a change of 21% (23% among films), against a bar of 11% and 64% for predicting no change", "least_change_taken_as_resolved": "26%"}, "refractive index": {"bar": "missed, with an error in a change of 4.1% among films, against a bar of 3.5% and 19% for predicting no change", "least_change_taken_as_resolved": "7%"}, "dielectric constant κ": {"bar": "missed, with an error in a change of 37% (45% among films), against a bar of 15% and 90% for predicting no change", "least_change_taken_as_resolved": "57%"}, "Tauc gap": {"bar": "missed, with an error in a change of 23%, against a bar of 9% and 39% for predicting no change", "least_change_taken_as_resolved": "26%"}, "mean bond length": {"bar": "missed, with an error in a change of 2.7% among films, against a bar of 2% and 22% for predicting no change", "least_change_taken_as_resolved": "4%"}, "mean coordination number": {"bar": "missed, with an error in a change of 13% (15% among films), against a bar of 10% and 69% for predicting no change", "least_change_taken_as_resolved": "17%"}}}, "known_limit": "In the comparison with measurements, five of nine films with much La or Zr had a calculated κ of 1.6 to 1.8 times the measured one, though two of LaLuO₃ had a third too little. So a rise in κ that comes from adding either may not be real.", "atoms_in_the_cell": {"Hf": 3, "O": 66, "Zr": 30}, "density_g_per_cm3": 6.141, "youngs_modulus_gpa": 152.881, "mean_coordination": 6.848, "mean_bond_length_angstrom": 2.134, "formation_energy_ev_per_atom": -3.697, "static_dielectric_constant": 28.733, "refractive_index": 2.234, "tauc_gap_ev": 4.991, "bulk_modulus_gpa": 150.396, "shear_modulus_gpa": 57.449, "electronic_dielectric_constant": 4.817, "hse06_gap_between_levels_at_gamma_ev": 4.799, "failures": [], "structure_from_the_learned_potential": {"cubic_cell_side_angstrom": 10.562, "positions_angstrom": {"Hf": [[5.782, 10.045, 4.181], [3.333, 8.62, 6.578], [2.64, 9.757, 9.606]], "O": [[4.399, 4.087, 1.883], [10.046, 6.405, 3.768], [4.615, 0.531, 2.754], [4.392, 0.702, 5.428], [6.232, 8.314, 0.005], [10.54, 2.95, 3.931], [10.06, 10.37, 3.698], [7.98, 5.992, 5.932], [1.141, 8.307, 9.345], [8.088, 3.094, 0.189], [6.0, 1.892, 0.998], [5.146, 4.674, 5.763], [4.792, 5.91, 8.953], [7.53, 10.426, 2.953], [10.417, 4.723, 5.818], [7.899, 7.006, 8.814], [4.194, 6.804, 1.112], [4.178, 8.845, 4.694], [9.945, 6.805, 10.448], [6.992, 0.705, 5.322], [3.27, 3.2, 6.983], [2.344, 5.242, 5.362], [9.961, 1.435, 1.733], [2.734, 1.21, 9.599], [2.402, 3.422, 0.362], [1.467, 1.101, 5.356], [8.262, 3.014, 2.965], [9.841, 4.762, 1.407], [0.359, 10.452, 10.352], [10.388, 6.961, 7.26], [2.426, 9.169, 0.996], [9.34, 0.747, 6.047], [6.669, 5.237, 0.668], [2.426, 6.893, 7.279], [4.975, 7.116, 6.641], [6.207, 2.033, 7.422], [2.025, 10.001, 7.511], [4.803, 6.479, 3.527], [0.233, 2.596, 10.124], [9.421, 9.534, 7.995], [7.031, 8.273, 4.624], [5.51, 8.819, 2.376], [7.543, 4.305, 8.532], [1.603, 8.534, 5.491], [2.146, 6.911, 3.219], [2.101, 9.796, 3.348], [4.501, 10.529, 0.104], [8.489, 9.982, 0.438], [4.122, 8.858, 8.514], [2.433, 4.837, 8.766], [1.589, 4.641, 2.567], [9.646, 8.479, 5.378], [8.283, 3.205, 5.555], [7.117, 5.371, 3.384], [3.107, 3.006, 4.281], [10.448, 8.449, 1.906], [6.88, 9.049, 7.401], [8.021, 7.583, 1.968], [7.066, 0.683, 9.515], [10.094, 4.847, 8.828], [0.56, 2.761, 7.342], [1.85, 6.093, 0.29], [2.108, 1.512, 2.028], [8.795, 1.934, 8.327], [5.815, 2.823, 3.87], [4.619, 3.232, 9.819]], "Zr": [[9.165, 3.696, 7.349], [0.641, 3.103, 1.566], [8.834, 8.664, 3.415], [0.496, 6.408, 1.794], [6.536, 3.537, 2.134], [1.896, 2.843, 8.885], [3.313, 4.99, 3.472], [6.511, 2.682, 9.369], [6.349, 10.194, 0.889], [5.839, 7.703, 8.754], [5.192, 2.56, 5.715], [6.204, 6.856, 1.858], [0.751, 6.709, 5.41], [3.757, 5.294, 7.185], [0.414, 10.095, 6.204], [6.164, 6.388, 5.087], [9.746, 8.787, 9.945], [2.992, 0.933, 3.94], [1.369, 3.22, 5.519], [0.738, 10.315, 1.914], [9.183, 1.324, 10.342], [8.977, 4.561, 4.182], [8.747, 1.367, 4.115], [3.721, 5.127, 0.07], [8.543, 5.214, 10.17], [0.999, 6.354, 8.926], [7.673, 0.449, 7.316], [8.508, 7.732, 6.939], [3.435, 8.349, 2.605], [3.885, 1.83, 0.772]]}}, "structure_relaxed_by_dft": {"cubic_cell_side_angstrom": 10.538, "positions_angstrom": {"Hf": [[5.783, 10.006, 4.175], [3.333, 8.621, 6.568], [2.627, 9.747, 9.587]], "O": [[4.387, 4.057, 1.885], [10.004, 6.416, 3.744], [4.614, 0.516, 2.743], [4.383, 0.668, 5.425], [6.201, 8.294, 0.01], [0.001, 2.954, 3.901], [10.039, 10.333, 3.693], [7.972, 5.96, 5.938], [1.128, 8.296, 9.333], [8.073, 3.101, 0.182], [5.991, 1.876, 0.988], [5.13, 4.661, 5.733], [4.785, 5.897, 8.932], [7.507, 10.388, 2.941], [10.398, 4.73, 5.786], [7.903, 7.017, 8.813], [4.172, 6.781, 1.131], [4.171, 8.813, 4.677], [9.93, 6.777, 10.433], [6.981, 0.689, 5.307], [3.261, 3.185, 6.967], [2.35, 5.23, 5.361], [9.925, 1.426, 1.736], [2.703, 1.217, 9.594], [2.394, 3.426, 0.362], [1.469, 1.1, 5.339], [8.25, 2.996, 2.942], [9.803, 4.752, 1.437], [0.346, 10.436, 10.325], [10.361, 6.949, 7.25], [2.419, 9.152, 0.992], [9.326, 0.757, 6.032], [6.625, 5.222, 0.65], [2.418, 6.896, 7.264], [4.962, 7.1, 6.626], [6.187, 2.032, 7.399], [2.019, 9.995, 7.503], [4.794, 6.466, 3.527], [0.23, 2.595, 10.111], [9.392, 9.512, 7.971], [7.026, 8.236, 4.603], [5.5, 8.792, 2.372], [7.513, 4.312, 8.509], [1.616, 8.527, 5.484], [2.13, 6.898, 3.242], [2.093, 9.766, 3.343], [4.483, 10.51, 0.091], [8.462, 9.964, 0.447], [4.106, 8.828, 8.507], [2.432, 4.835, 8.741], [1.594, 4.628, 2.568], [9.639, 8.438, 5.361], [8.274, 3.189, 5.516], [7.1, 5.35, 3.37], [3.126, 2.988, 4.283], [10.428, 8.43, 1.884], [6.854, 9.035, 7.377], [8.019, 7.546, 1.93], [7.057, 0.676, 9.476], [10.075, 4.827, 8.818], [0.546, 2.76, 7.317], [1.853, 6.078, 0.292], [2.101, 1.506, 2.027], [8.763, 1.965, 8.305], [5.812, 2.791, 3.866], [4.604, 3.225, 9.787]], "Zr": [[9.131, 3.727, 7.312], [0.634, 3.096, 1.578], [8.836, 8.619, 3.392], [0.501, 6.395, 1.787], [6.513, 3.518, 2.135], [1.882, 2.848, 8.863], [3.314, 4.978, 3.473], [6.494, 2.676, 9.341], [6.334, 10.174, 0.899], [5.824, 7.686, 8.733], [5.157, 2.548, 5.709], [6.192, 6.838, 1.857], [0.753, 6.708, 5.393], [3.747, 5.294, 7.167], [0.411, 10.079, 6.188], [6.157, 6.358, 5.08], [9.704, 8.756, 9.93], [2.988, 0.92, 3.933], [1.371, 3.214, 5.506], [0.736, 10.295, 1.906], [9.166, 1.329, 10.311], [8.973, 4.547, 4.138], [8.703, 1.359, 4.1], [3.723, 5.109, 0.067], [8.514, 5.204, 10.157], [0.996, 6.345, 8.905], [7.661, 0.452, 7.302], [8.49, 7.721, 6.923], [3.429, 8.325, 2.602], [3.868, 1.826, 0.774]]}}, "run_times": ["melt and quench on the learned potential PET-MAD-S 1.6 (with VASP's single points, to correct its pressure), 6 runs (99 atoms): 3,370 to 7,354 s each on 4 vCPUs (AMD EPYC, Intel Xeon).", "r²SCAN+rVV10 relaxation in VASP, 6 runs (99 atoms): 320 to 938 s each on 16 vCPUs (AMD EPYC, Intel Xeon).", "r²SCAN response to a field in VASP, 4 runs (99 atoms): 1,298 to 2,286 s each on 16 vCPUs (AMD EPYC, Intel Xeon).", "r²SCAN+rVV10 force constants in VASP, 4 runs (99 atoms): 503 to 773 s each on 16 vCPUs (AMD EPYC).", "r²SCAN+rVV10 elastic constants in VASP, 6 runs (99 atoms): 793 to 1,262 s each on 16 vCPUs (AMD EPYC, Intel Xeon).", "HSE06 levels in VASP, 4 runs (99 atoms): 181 to 412 s each on 16 vCPUs (AMD EPYC, Intel Xeon).", "r²SCAN optical spectrum in VASP, 4 runs (99 atoms): 625 to 1,554 s each on 16 vCPUs (AMD EPYC, Intel Xeon)."]}